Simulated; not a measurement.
{"material": "amorphous Ge₄₈Se₄₀Te₁₂", "nominal_atomic_percent": {"Ge": 48.0, "Se": 40.0, "Te": 12.0}, "how_its_cells_were_made": "A learned potential (a NEP) cooled 6 melts of about 100 atoms (starting temperature 1200 K) at 0.7 K/ps, under 0.3 GPa, and another, PET-MAD, annealed them. VASP, in r²SCAN+rVV10 without spin, then relaxed each glass's atoms and volume at 0 K. The melts were cooled under a load, which was chosen to bring six trial glasses near their measured densities. So fast a quench leaves more disorder than a real glass has, and the composition may really crystallise or unmix.", "cell": "Number 3 of 6. One cell's values scatter about the glass's.", "atoms_in_the_cell": {"Ge": 48, "Se": 40, "Te": 12}, "structure": {"method": "A learned potential's quench, last relaxed in r²SCAN+rVV10 by our DFT code.", "cubic_cell_side_angstrom": 13.917, "positions_angstrom": {"Ge": [[7.53, 2.11, 4.12], [12.18, 1.65, 11.92], [13.88, 7.49, 3.27], [1.47, 11.29, 10.35], [10.6, 12.09, 10.51], [12.2, 12.99, 8.76], [5.34, 13.69, 1.51], [6.41, 3.79, 0.92], [3.36, 7.55, 1.91], [7.56, 11.88, 12.31], [6.73, 4.35, 5.48], [8.41, 10.8, 10.18], [8.24, 10.84, 2.95], [2.02, 3.04, 6.1], [5.92, 8.15, 5.38], [7.36, 4.09, 10.52], [13.21, 10.81, 13.84], [1.56, 13.81, 10.77], [10.85, 11.13, 12.87], [8.9, 13.22, 3.23], [5.56, 7.16, 3.11], [1.56, 7.2, 12.42], [5.71, 12.3, 5.2], [9.73, 5.27, 4.33], [13.29, 4.09, 0.75], [3.1, 11.9, 6.82], [8.06, 9.46, 0.76], [8.11, 6.41, 11.35], [2.86, 4.79, 13.35], [12.24, 10.55, 5.6], [7.28, 7.22, 1.36], [1.74, 10.45, 0.85], [0.55, 5.72, 8.87], [8.52, 0.71, 9.0], [4.87, 6.89, 8.39], [10.91, 10.72, 3.48], [5.03, 12.41, 10.13], [10.12, 4.49, 12.8], [2.05, 13.25, 2.99], [10.89, 2.39, 6.64], [4.28, 4.4, 8.49], [1.56, 0.59, 13.71], [13.1, 4.64, 5.44], [11.14, 7.78, 6.3], [13.47, 4.96, 11.21], [2.93, 2.85, 2.71], [13.66, 12.03, 6.98], [8.2, 8.58, 8.85]], "Se": [[10.95, 9.83, 7.54], [0.83, 3.3, 12.51], [7.79, 13.83, 5.38], [5.0, 3.54, 10.57], [10.48, 13.82, 7.3], [9.87, 7.06, 9.79], [1.24, 10.44, 8.03], [12.13, 5.3, 3.35], [13.57, 0.87, 9.53], [11.51, 3.68, 10.57], [8.5, 3.19, 8.6], [1.99, 3.6, 8.68], [6.05, 13.71, 11.83], [1.41, 5.43, 5.52], [0.85, 1.4, 2.16], [3.97, 8.44, 6.7], [6.19, 10.36, 13.54], [6.2, 7.81, 10.3], [11.2, 2.75, 0.31], [4.93, 3.03, 6.66], [6.71, 11.68, 8.63], [3.01, 12.45, 0.44], [3.71, 10.55, 10.85], [1.32, 13.48, 5.9], [13.43, 8.4, 5.61], [9.7, 7.9, 4.48], [7.78, 0.91, 1.87], [9.98, 2.44, 4.33], [3.23, 8.75, 13.68], [13.38, 13.21, 13.29], [13.28, 2.29, 5.7], [10.01, 0.47, 11.06], [5.72, 11.53, 2.81], [9.67, 8.98, 12.97], [9.23, 12.58, 0.01], [1.92, 5.64, 1.66], [6.99, 6.54, 6.86], [4.99, 4.99, 3.79], [4.16, 0.66, 3.58], [4.01, 2.73, 0.39]], "Te": [[12.41, 6.35, 13.25], [9.08, 5.43, 1.62], [5.71, 6.09, 13.54], [11.49, 13.23, 2.96], [7.57, 10.24, 5.52], [11.22, 5.34, 7.26], [7.85, 2.69, 12.69], [12.08, 9.0, 1.85], [2.44, 7.4, 9.82], [13.83, 9.42, 11.57], [2.18, 9.55, 3.32], [3.48, 13.9, 8.69]]}}, "density": {"method": "The volume that VASP's r²SCAN+rVV10 gave after the learned potential's quench.", "known_error": "It was about 4% under the measured density in 32 chalcogenide glasses and films.", "g_per_cm3": 5.04}, "thermal_conductivity": {"method": "Calculated by the harmonic theory of Allen and Feldman, in r²SCAN+rVV10 without spin, by our plane-wave PAW DFT code. That relaxed the cell's atoms again at its volume, to 0.003 eV/Å, and found its force constants by perturbation theory, at 300 eV and Γ. They were interpolated to 4×4×4 wavevectors. The long-ranged forces of the Born charges are left out in this cell, where the filled and empty levels at that k-point, which may be a defect's, lie within 0.5 eV, and the levels there are smeared by 0.05 eV. A mode's diffusivity sums its couplings to the others by the heat flux, and we gave that sum's delta function a Gaussian's standard deviation of 0.39 meV, which is four spacings of the lower half of the modes. The modes have Bose–Einstein statistics, and the structure is frozen at every temperature. Anharmonicity, the long free paths of sound waves, any electrons' heat and a film's interfaces are left out.", "known_error": "It usually reads low, and it failed its check on changes. For about 35 chalcogenide glasses and films at room temperature, it gave a median of about 0.75 of the measured value, and 0.6 to 1.15 for eight in ten. Most bulk selenides read about 0.7, as did Ge₂Sb₂Te₅, the best-measured film, while one laboratory's films and two Te-rich glasses mostly read high. It followed the changes among bulk Ge–Ga–Se glasses, but among like tellurides it did worse than assuming none. Other temperatures are unchecked, and many such glasses soften or crystallise below 600 K.", "at_300_k_w_per_m_k": 0.204, "along_x_y_and_z_at_300_k_w_per_m_k": [0.226, 0.206, 0.18], "by_temperature_w_per_m_k": {"100 K": 0.182, "150 K": 0.194, "200 K": 0.2, "250 K": 0.202, "300 K": 0.204, "400 K": 0.205, "500 K": 0.206, "600 K": 0.206}}, "run_times": ["r²SCAN+rVV10 relaxation, perturbation theory and Allen–Feldman sums in our DFT code (100 atoms): 885 s on 16 vCPUs (AMD EPYC)."]}